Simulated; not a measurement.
{"formula": "Ca4BiSbO", "space_group": "I4mm", "property": "Raman spectrum", "method": {"name": "harmonic modes at Γ, from force constants by displacements in r²SCAN+rVV10, and Born charges and Raman tensors by perturbation theory in r²SCAN, with Placzek's formula for a powder's areas at 532 nm and 300 K, off resonance", "program": "The DFT code, with our own scripts for the modes, their symmetries and their areas", "known_error": "In our tests on 40 insulators, half of 110 measured Raman lines were met within 1.4%, and nine in ten within 7%; the line of largest area was the one that is measured strongest in 8 of 10 crystals (whose spectra we took from memory), and no efficiency was set against a measured one."}, "notes": ["Strongest means of largest area. Widths aren't calculated, and a narrow line may stand taller.", "Only a few kinds of bond are examined in naming a mode's motion, so it may also stretch others.", "The vibrations are calculated without spin–orbit coupling, which can shift them with such heavy atoms.", "Stability away from Γ wasn't calculated.", "The remaining notes are on the crystal's structure and ground state.", "Without spin–orbit coupling, the gap in r²SCAN+rVV10 of a compound of Pb, Bi or Po can be far wider than the real one, as it is in PbTe and Bi₂Te₃.", "With spin–orbit coupling a gap in r²SCAN+rVV10 is usually too narrow, so it needn't be nearer the real one than the gap without."], "caution": "Some of these results are doubtful; see the notes after them.", "values": {"lines_allowed_by_symmetry": 12, "strongest_line_cm-1": 95, "strongest_line_percent_of_area": 35, "strongest_line_efficiency_1e-9_per_cm_per_sr": 580, "total_efficiency_1e-9_per_cm_per_sr": 1700, "lines": [{"frequency_cm-1": 72, "symmetry": "E", "area_percent_of_strongest": 33, "kinetic_energy_and_motion": "Bi 45%, Sb 42%"}, {"frequency_cm-1": 95, "symmetry": "A1", "area_percent_of_strongest": 100, "kinetic_energy_and_motion": "Ca 45%, Bi 25%, O 16%"}, {"frequency_cm-1": 117, "symmetry": "A1", "area_percent_of_strongest": 8, "kinetic_energy_and_motion": "Bi 29%, O 24%, Sb 24%"}, {"frequency_cm-1": 131, "symmetry": "E", "area_percent_of_strongest": 4, "kinetic_energy_and_motion": "Ca 61%, Sb 27%"}, {"frequency_cm-1": 146, "symmetry": "E", "area_percent_of_strongest": 19, "kinetic_energy_and_motion": "Ca 93%"}, {"frequency_cm-1": 151, "symmetry": "E", "area_percent_of_strongest": 42, "kinetic_energy_and_motion": "Ca 94%"}, {"frequency_cm-1": 155, "symmetry": "A1", "area_percent_of_strongest": 3, "kinetic_energy_and_motion": "Ca 58%, Sb 34%"}, {"frequency_cm-1": 161, "symmetry": "B1", "area_percent_of_strongest": "<1", "kinetic_energy_and_motion": "Ca 100%"}, {"frequency_cm-1": 184, "symmetry": "A1", "area_percent_of_strongest": 72, "kinetic_energy_and_motion": "Ca 87%"}, {"frequency_cm-1": 249, "symmetry": "E", "area_percent_of_strongest": "<1", "kinetic_energy_and_motion": "Ca 94%"}, {"frequency_cm-1": 308, "symmetry": "A1", "area_percent_of_strongest": 5, "kinetic_energy_and_motion": "Ca 55%, O 44%"}, {"frequency_cm-1": 339, "symmetry": "E", "area_percent_of_strongest": "<1", "kinetic_energy_and_motion": "O 85%; stretches Ca–O"}], "optical_modes_by_where_symmetry_allows_them": {"Raman": "B1", "Raman and infrared": "5A1 + 6E"}, "mean_electronic_permittivity": 8.16}, "structure": {"cell": {"a": 4.687, "c": 16.396}, "sites": [["Ca", "2a", 0, 0, 0], ["Ca", "2a", 0, 0, 0.3306], ["Ca", "4b", 0, 0.5, 0.1594], ["Bi", "2a", 0, 0, 0.8015], ["Sb", "2a", 0, 0, 0.5223], ["O", "2a", 0, 0, 0.1531]], "relaxed_in": "r²SCAN+rVV10", "starting_structure": "a calculated one from the Alexandria database"}, "ground_state": {"method": "r²SCAN+rVV10", "program": "dft", "energy_above_hull_meV_per_atom": 0, "magnetic_order": "none"}, "notes_on_the_results": {"notes": ["The line at 184 cm⁻¹ is 72% as strong as the strongest, so the calculation's error could make them change places.", "In the vibration at 95 cm⁻¹, with the largest move of an atom taken as 0.1 Å, the first-order changes of length include 0.00 to +0.12 Å for Ca–O (2.35 to 2.51 Å long, and changing most at 2.51), 0.00 to +0.07 Å for Ca–Sb (3.14 to 3.33 Å long, and changing most at 3.14) and −0.06 to +0.02 Å for Ca–Bi (3.25 to 3.35 Å long, and changing most at 3.25).", "For the three strongest lines, the sites with at least 15% of the kinetic energy are: Ca2 (42%), Bi (25%) and O (16%) in the A1 line at 95 cm⁻¹; Ca1 (52%) and Ca2 (25%) in the A1 line at 184 cm⁻¹; Ca1 (67%) in the E line at 151 cm⁻¹. An element's sites are numbered in the structure's order.", "With a least direct gap of only 1.48 eV in r²SCAN+rVV10, the Raman strengths are rough, and in our test a gap of 1.2 eV gave ZnO the wrong strongest line. They grow fast as a gap narrows, so any error in the gap shows in them, and a laser of 2.33 eV that is near the real gap, or above it, gives other strengths, by resonance.", "Polar modes are given at their transverse frequencies, with only the Raman area that is scattered within about 15 cm⁻¹ of those. Their longitudinal and oblique waves scatter at other frequencies, up to 385 cm⁻¹, and are left out of the lines, the total and the shares."]}, "run_times": {"this_property": ["r²SCAN+rVV10 finite-difference Γ-point phonons with their ground state (7 atoms, 147 k-points): 57 s on 16 vCPUs (AMD EPYC).", "r²SCAN DFPT permittivity and Born charges with their ground state (7 atoms, 147 k-points, 1,176-point k-mesh for the density and further k-points of its own for the field's response): 87 s on 16 vCPUs (AMD EPYC).", "r²SCAN DFPT Raman tensors and χ⁽²⁾ with their ground state (7 atoms, 5×5×5 k-mesh, 16×16×16 k-mesh for the density and further k-points of its own for the field's response): 6.2 min on 16 vCPUs (AMD EPYC).", "Together these used 2.3 vCPU-hours."]}}